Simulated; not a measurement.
{"formula": "Cs3HF2", "space_group": "P-3m1", "property": "electric field gradients and quadrupole couplings", "method": {"name": "r²SCAN+rVV10", "program": "dft", "known_error": "In our tests on 74 crystals, 83 quadrupole couplings of various elements lay typically 10% from the measured ones, and within 25% four times in five, though small ones can be far off."}, "notes": ["The gradients are for atoms at rest. Vzz is the tensor's principal value of largest size. A coupling is the size of eQVzz/h, for the isotope's tabulated quadrupole moment Q (Stone, IAEA, INDC(NDS)-0833, 2021). A site's number counts its element's sites in the structure's order.", "Our tests had no ²H.", "The remaining notes are on the crystal's structure and ground state.", "The gap in r²SCAN+rVV10 is typically 20 to 30% too narrow, by our tests."], "values": {"sites": {"Cs1": {"Vzz_1e21_V_per_m2": 1.73, "asymmetry": 0.0, "Vzz_axis": "along c", "isotope": "133Cs", "quadrupole_coupling_size_MHz": 0.143, "highest_NQR_line_MHz": 0.031}, "Cs2": {"Vzz_1e21_V_per_m2": -1.17, "asymmetry": 0.0, "Vzz_axis": "along c", "isotope": "133Cs", "quadrupole_coupling_size_MHz": 0.097, "highest_NQR_line_MHz": 0.021}, "H": {"Vzz_1e21_V_per_m2": 0.017, "asymmetry": 0.0, "isotope": "2H", "quadrupole_coupling_size_MHz": 0.0012, "highest_NQR_line_MHz": 0.0009}, "F": {"Vzz_1e21_V_per_m2": -0.014, "asymmetry": 0.0}}}, "structure": {"cell": {"a": 4.266, "c": 10.524}, "sites": [["Cs", "1a", 0, 0, 0], ["Cs", "2d", "1/3", "2/3", 0.3207], ["H", "1b", 0, 0, 0.5], ["F", "2d", "1/3", "2/3", 0.8397]], "relaxed_in": "r²SCAN+rVV10", "starting_structure": "a calculated one from the Open Quantum Materials Database"}, "ground_state": {"method": "r²SCAN+rVV10", "program": "dft", "energy_above_hull_meV_per_atom": 5, "magnetic_order": "none"}, "run_times": {"this_property": ["r²SCAN+rVV10 single point with electric field gradients (6 atoms, 243 k-points): 14 s on 4 vCPUs (Intel Xeon)."]}}